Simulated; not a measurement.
{"formula": "Au4InSnBi2", "space_group": "Imma", "property": "Mössbauer parameters", "of": {"nucleus": "119Sn"}, "method": {"name": "r²SCAN", "program": "dft", "known_error": "In our tests its isomer shifts missed 27 measured ones by 0.12 mm/s on average, and its splittings were typically a quarter off, and too large for tin(II)."}, "notes": ["The parameters are for atoms at rest. Velocities are for the γ ray of 23.87 keV. The splitting has the sign of eQVzz, for the excited level's tabulated quadrupole moment Q of −132 mb (Stone, IAEA, INDC(NDS)-0833, 2021).", "The isomer shift is against CaSnO₃ or SnO₂, from the density at the nucleus by a straight line that is fitted to the measured shifts of 27 sites. How well it ranks similar crystals hasn't been tested.", "Spin–orbit coupling is left out, which can move the gradients at and beside Au, In, Sn and Bi. In our tests it moved some heavy elements' by next to nothing, and Bi's in Bi₂Se₃ by over half."], "values": {"sites": {"Sn": {"isomer_shift_mm_per_s": 2.29, "quadrupole_splitting_mm_per_s": 0.4, "Vzz_1e21_V_per_m2": -4.82, "asymmetry": 0.05, "Vzz_axis": "at 51° to its shortest bond (to Au)"}}}, "structure": {"cell": {"a": 8.037, "b": 8.307, "c": 11.573}, "sites": [["Au", "8h", 0, 0.011, 0.2438], ["Au", "8i", 0.2375, 0.25, 0.0051], ["In", "4c", 0.25, 0.25, 0.25], ["Sn", "4a", 0, 0, 0], ["Bi", "4b", 0, 0, 0.5], ["Bi", "4d", 0.25, 0.25, 0.75]], "relaxed_in": "r²SCAN", "starting_structure": "a calculated one from the Alexandria database"}, "ground_state": {"method": "r²SCAN", "program": "dft", "energy_above_hull_meV_per_atom": 55, "magnetic_order": "none"}, "notes_on_the_results": {"notes": ["By Löwdin's projections, Sn's valence shell holds 1.71 s and 2.62 p electrons, of which the p orbital along the axis of Vzz holds 0.90 electrons, and the two across it 0.86 each on average. These counts move charge from anions to cations, so they compare only between sites with like neighbours, and to about 0.03 electron. In our tests an imbalance of under 0.2 electron followed the gradient poorly. In a few test crystals an s electron was worth about +3.6 mm/s of shift, and a p electron −0.4."]}, "run_times": {"this_property": ["r²SCAN single point with electric field gradients, 2 runs (16 atoms): 16 s (6×6×6 k-mesh) and 36 s (8×8×8 k-mesh) on 16 vCPUs (Intel Xeon).", "r²SCAN single point (16 atoms, 6×6×6 k-mesh): 30 s on 16 vCPUs (Intel Xeon).", "Together these used 22 vCPU-minutes."]}}